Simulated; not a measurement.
{"formula": "La2MoCrC3", "space_group": "Cm", "property": "electric field gradients and quadrupole couplings", "method": {"name": "r²SCAN", "program": "dft", "known_error": "In our tests on 74 crystals, none a known magnet or with a U, 83 quadrupole couplings lay typically 10% from the measured ones, but small ones can be far off, and in four salts with nearly degenerate d orbitals Fe's Mössbauer splittings were mostly 1.6 to 3 times too large."}, "notes": ["The gradients are for atoms at rest. Vzz is the tensor's principal value of largest size. A coupling is the size of eQVzz/h, for the isotope's tabulated quadrupole moment Q (Stone, IAEA, INDC(NDS)-0833, 2021). A site's number counts its element's sites in the structure's order.", "The gradients are those of the magnetic state, whose order, uneven filling of the orbitals or slight distortion can give a site a gradient or an asymmetry that the structure's symmetry forbids. Where it makes a site's atoms differ, the largest is given. An NQR line leaves out the hyperfine field of that order, which would split it.", "The remaining notes are on the crystal's structure and ground state.", "r²SCAN puts the magnetic metals Cr, Fe and Co too low in energy beside many of their compounds, so one that has been made can seem unstable, most of all where that element is among its competing phases.", "r²SCAN can give a metal moments that are too large, or that the real one lacks, and can choose the wrong order."], "caution": "Some of these results are doubtful; see the notes after them.", "structure": {"cell": {"a": 12.197, "b": 3.49, "c": 5.971, "beta": 118.66}, "sites": [["La", "2a", 0, 0, 0], ["La", "2a", 0.2003, 0, 0.6163], ["Mo", "2a", 0.434, 0, 0.4819], ["Cr", "2a", 0.7658, 0, 0.115], ["C", "2a", 0.3456, 0, 0.0878], ["C", "2a", 0.6046, 0, 0.8154], ["C", "2a", 0.8464, 0, 0.5087]], "relaxed_in": "r²SCAN", "starting_structure": "a calculated one from the Open Quantum Materials Database"}, "values": {"sites": {"La1": {"Vzz_1e21_V_per_m2": -18.3, "asymmetry": 0.99, "isotope": "139La", "quadrupole_coupling_size_MHz": 91.3, "highest_NQR_line_MHz": 17.5}, "La2": {"Vzz_1e21_V_per_m2": 18.6, "asymmetry": 0.9, "Vzz_axis": "towards a neighbouring C", "isotope": "139La", "quadrupole_coupling_size_MHz": 92.6, "highest_NQR_line_MHz": 18.1}, "Mo": {"Vzz_1e21_V_per_m2": -18.5, "asymmetry": 0.21, "isotope": "95Mo", "quadrupole_coupling_size_MHz": 9.86, "highest_NQR_line_MHz": 2.93}, "Cr": {"Vzz_1e21_V_per_m2": -7.54, "asymmetry": 0.52, "isotope": "53Cr", "quadrupole_coupling_size_MHz": 27.3, "highest_NQR_line_MHz": 14.3}, "C1": {"Vzz_1e21_V_per_m2": 1.36, "asymmetry": 0.69}, "C2": {"Vzz_1e21_V_per_m2": -2.43, "asymmetry": 0.11}, "C3": {"Vzz_1e21_V_per_m2": 0.42, "asymmetry": 0.23}}}, "ground_state": {"method": "r²SCAN", "program": "dft", "energy_above_hull_meV_per_atom": 60, "magnetic_order": "antiferromagnetic"}, "notes_on_the_results": {"notes": ["At Mo, Cr, C1, C2 and C3, a coarser mesh of k-points may change the gradient by up to a quarter, or by 0.04 × 10²¹ V/m² where it is small.", "Where the asymmetry is near 1, Vzz's sign and axis say little."]}, "run_times": {"this_property": ["r²SCAN single point with electric field gradients, 2 runs (14 atoms, spin-polarised): 2.4 min (392 k-points) and 3.8 min (810 k-points) on 16 vCPUs (AMD EPYC)."]}}